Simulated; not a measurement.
{"formula": "ScFe6Ge6", "space_group": "P6/mmm", "property": "electric field gradients and quadrupole couplings", "method": {"name": "r²SCAN", "program": "dft", "known_error": "In our tests on 74 crystals, none a known magnet or with a U, 83 quadrupole couplings lay typically 10% from the measured ones, but small ones can be far off, and in four salts with nearly degenerate d orbitals Fe's Mössbauer splittings were mostly 1.6 to 3 times too large."}, "notes": ["The gradients are for atoms at rest. Vzz is the tensor's principal value of largest size. A coupling is the size of eQVzz/h, for the isotope's tabulated quadrupole moment Q (Stone, IAEA, INDC(NDS)-0833, 2021). A site's number counts its element's sites in the structure's order.", "The gradients are those of the magnetic state, whose order, uneven filling of the orbitals or slight distortion can give a site a gradient or an asymmetry that the structure's symmetry forbids. Where it makes a site's atoms differ, the largest is given. An NQR line leaves out the hyperfine field of that order, which would split it.", "The remaining notes are on the crystal's structure and ground state.", "r²SCAN can give a metal moments that are too large, or that the real one lacks, and can choose the wrong order."], "caution": "Some of these results are doubtful; see the notes after them.", "values": {"sites": {"Sc": {"Vzz_1e21_V_per_m2": -0.62, "asymmetry": 0.0, "Vzz_axis": "along c (towards a neighbouring Ge)", "isotope": "45Sc", "quadrupole_coupling_size_MHz": 3.27, "highest_NQR_line_MHz": 0.702}, "Fe": {"Vzz_1e21_V_per_m2": -3.47, "asymmetry": 0.77}, "Ge1": {"Vzz_1e21_V_per_m2": -10.8, "asymmetry": 0.0, "isotope": "73Ge", "quadrupole_coupling_size_MHz": 51.3, "highest_NQR_line_MHz": 8.55}, "Ge2": {"Vzz_1e21_V_per_m2": -15.4, "asymmetry": 0.0, "isotope": "73Ge", "quadrupole_coupling_size_MHz": 72.9, "highest_NQR_line_MHz": 12.2}, "Ge3": {"Vzz_1e21_V_per_m2": -4.17, "asymmetry": 0.0, "isotope": "73Ge", "quadrupole_coupling_size_MHz": 19.7, "highest_NQR_line_MHz": 3.29}}}, "structure": {"cell": {"a": 5.065, "c": 8.101}, "sites": [["Sc", "1a", 0, 0, 0], ["Fe", "6i", 0.5, 0, 0.2491], ["Ge", "2c", "1/3", "2/3", 0], ["Ge", "2d", "1/3", "2/3", 0.5], ["Ge", "2e", 0, 0, 0.3414]], "relaxed_in": "r²SCAN", "starting_structure": "a calculated one from the Materials Project"}, "ground_state": {"method": "r²SCAN", "program": "dft", "energy_above_hull_meV_per_atom": 0, "magnetic_order": "antiferromagnetic"}, "notes_on_the_results": {"notes": ["At Fe, Ge1, Ge2 and Ge3, a coarser mesh of k-points may change the gradient by up to a quarter, or by 0.04 × 10²¹ V/m² where it is small."]}, "run_times": {"this_property": ["r²SCAN single point with electric field gradients, 2 runs (13 atoms, spin-polarised): 33 s (600 k-points) and 56 s (1,352 k-points) on 16 vCPUs (AMD EPYC)."]}}